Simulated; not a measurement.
{"formula": "BaGeOF4", "space_group": "Pbcm", "property": "point defect", "of": {"defect": "K on Ba's site"}, "method": {"name": "HSE06 supercell at one k-point, with the atoms held where r²SCAN left them after a search in PBEsol, and corrected for its size", "program": "VASP 6.6.1, with our DFT code for the band gap and the permittivities, and pydefect 0.10.1 for the correction", "known_error": "Only two deep acceptors' levels were checked, which were 0.06 and 0.13 eV deeper than measured; it binds localised holes less deeply than our study in r²SCAN, by up to 2 eV in the widest gaps."}, "notes": ["Charges from +1 to −1 were calculated, in a supercell of 112 atoms whose images lie 10.7 Å apart. There, at one mean-value k-point, away from Γ, VASP relaxed eight defect structures with PBEsol, and then, with r²SCAN, the best at each charge that the defect held. A relaxation stops, often at its first step in the second functional, once it is predicted to gain under 4 meV more in the first or 8 meV in the second, and that gain is counted. One that runs out of steps may have up to 50 meV left. The size correction (after Kumagai and Oba) uses a static permittivity of 8.7 to 11.4 by axis.", "Only the nearest neighbours are listed, so longer bonds may be left out.", "The remaining notes are on the crystal's structure and ground state.", "The gap of a halide in r²SCAN is typically 25 to 35% too narrow, by our tests."], "caution": "Some of these results are doubtful; see the notes after them.", "values": {"host_band_gap_eV": 6.28, "stable_charges": [0, -1], "further_charges_may_be_stable": true, "transition_levels": [{"charges": "0/-1", "above_valence_band_eV": 0.76, "below_conduction_band_eV": 5.52}]}, "structure": {"cell": {"a": 5.304, "b": 13.34, "c": 5.34}, "sites": [["Ba", "4d", 0.2362, 0.1008, 0.25], ["Ge", "4d", 0.1994, 0.8234, 0.25], ["O", "4c", 0.941, 0.25, 0], ["F", "4d", 0.0809, 0.4093, 0.25], ["F", "4d", 0.4902, 0.2689, 0.25], ["F", "8e", 0.321, 0.5837, 0.517]], "relaxed_in": "r²SCAN", "starting_structure": "a guess, made by putting other elements into another crystal's structure, and relaxing or resizing it with learned potentials"}, "ground_state": {"method": "r²SCAN", "program": "our DFT code", "energy_above_hull_meV_per_atom": 0, "magnetic_order": "none"}, "notes_on_the_results": {"notes": ["VASP then ran HSE06 on two of the defect's structures and on the perfect cell, with the atoms held. Those are the states that were stable in r²SCAN or might become so, and the hybrid hasn't tested any other charge. The valence-band top is the perfect cell's highest level, moved by r²SCAN's step from its k-point to the true top, and the gap of 6.3 eV is HSE06's by our DFT code.", "As the Fermi level rises through the gap, the defect's charge goes from 0 to −1. (0/−1) lies 0.76 eV above the valence-band top and 5.52 eV below the conduction-band bottom. No positive state was found to be stable in the gap (but no starting structure put a second hole into the first one's distortion).", "Counting from the valence-band top, the study from r²SCAN's energies, in the same gap, has (0/−1) at 1.73 eV. That study's energy at a charge of 0 isn't plain r²SCAN's, whose self-interaction tends to spread a carrier. The trapped hole's energy is taken from its orbital, as calculated in the same structure without that carrier.", "At a charge of −1, it has 8 F at 2.63 to 3.14 Å and 2 O at 2.93 Å, where Ba had 8 F at 2.62 to 3.06 Å and 2 O at 2.86 Å. At a charge of 0, with one unpaired electron and 75% of the atoms' spin on one O, it has 8 F at 2.64 to 3.11 Å and 2 O at 2.98 to 3.09 Å, where Ba had 8 F at 2.62 to 3.06 Å and 2 O at 2.86 Å.", "With self-interaction taken out, the study in r²SCAN traps a hole 1.73 eV from the valence-band top, at a charge of 0. Methods can differ by half an eV or more on such a carrier, even on one structure.", "HSE06 often makes so wide a gap too narrow, by a few tenths of an eV or, in the widest, by over 2 eV, so levels may lie further from one edge or both than is given, and one just inside the true gap may be missed."]}, "run_times": {"this_property": ["Our DFT code, r²SCAN single point (28 atoms, 36 k-points): 16 s on 4 vCPUs (AMD EPYC).", "Our DFT code, HSE06 single point with band energies (28 atoms, 18 k-points, bands at 2 k-points): 96 s on 16 vCPUs (Intel Xeon).", "Our DFT code, r²SCAN single point with band energies (28 atoms, 64 k-points, bands at 4 k-points): 31 s on 4 vCPUs (AMD EPYC).", "Our DFT code, r²SCAN DFPT Γ-point phonons, permittivity and Born charges with their ground state (28 atoms, 36 k-points, further k-points of its own for the field's response): 82 s on 16 vCPUs (Intel Xeon).", "pydefect, finite-size charge corrections, 18 runs: 2 to 3 s each on 4 vCPUs, summing to 44 s.", "Its runs, timed or not, include those on the perfect crystal, and the semilocal search for the defect's structures."]}}